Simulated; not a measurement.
{"formula": "Cu2AuGe4", "space_group": "C2/m", "property": "Bader charges", "method": {"name": "r²SCAN, with Bader's analysis of the density", "program": "our DFT code", "known_error": "In our tests on over 100 crystals, our DFT code's and VASP's mean charges of an element differed by 0.01 e in the median, and by about 0.3 e at most, in perchlorates, where our DFT code's match a calculation with all the electrons."}, "notes": ["Sites are numbered by element in the order of the structure's list, and are given only where an element's atoms differ by 0.05 e or more.", "A Bader charge is not an oxidation state: in a salt it's usually smaller, and in an alloy it also counts how the atoms share the space.", "Our own script averages the atoms' charges, and gives any maximum of the density on a bond between two like atoms of a non-metal or metalloid to those atoms.", "Electrons between the atoms, as in an electride, count as an atom's unless the density has a maximum there.", "The values leave out spin–orbit coupling."], "values": {"mean_charges_e": {"Cu": -0.05, "Au": -0.58, "Ge": 0.17}, "charges_of_unlike_sites_e": {"Ge1": 0.06, "Ge2": 0.28}, "mean_basin_volumes_Å3": {"Cu": 12.8, "Au": 22.1, "Ge": 18.0}}, "structure": {"cell": {"a": 6.942, "b": 4.016, "c": 8.873, "beta": 104.65}, "sites": [["Cu", "4i", 0.1003, 0, 0.3037], ["Au", "2a", 0, 0, 0], ["Ge", "4i", 0.1998, 0, 0.5947], ["Ge", "4i", 0.3886, 0, 0.1656]], "relaxed_in": "r²SCAN", "starting_structure": "a calculated one from the Alexandria database"}, "ground_state": {"method": "r²SCAN", "program": "our DFT code", "energy_above_hull_meV_per_atom": 158, "magnetic_order": "none"}, "notes_on_the_results": {"notes": ["The remaining notes are on the crystal's structure and ground state.", "The crystal's structure is within 0.1 Å of space group R-3m."]}, "run_times": {"this_property": ["Our DFT code, r²SCAN single point with Bader charges (7 atoms, 720 k-points): 27 s on 4 vCPUs (AMD EPYC)."]}}